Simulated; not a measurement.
{"formula": "AlOsO4", "space_group": "I4_1md", "property": "altermagnetism and spin splitting", "method": {"name": "r²SCAN", "program": "dft", "known_error": "Its classing of a given order agreed with a second analysis for all 137 antiferromagnets in our tests, and r²SCAN overstated the largest splitting by 40% in the one metal that we set against photoemission (Yang et al., arXiv:2405.12575)."}, "notes": ["The remaining notes are on the crystal's structure and ground state.", "The ground state's two gaps alone don't show whether spin–orbit coupling has inverted the bands.", "The magnetic orders were compared without spin–orbit coupling, which is strong on Os, and can change which is lowest.", "r²SCAN can choose the wrong magnetic order, or give one to a crystal that really has none."], "caution": "The crystal's structure or ground state is in some doubt; see the notes after the results.", "values": {"is_altermagnet": true, "largest_spin_moment_within_a_sphere_μB": 1.2, "wave_type": "d", "mean_splitting_in_the_top_1_eV_of_filled_states_eV": 0.206, "mean_splitting_in_the_bottom_1_eV_of_empty_states_eV": 0.12, "largest_splitting_in_those_filled_states_eV": 0.803, "is_clearly_below_other_sorts_of_order": true, "best_other_order_less_best_altermagnet_meV_per_magnetic_atom": 36}, "structure": {"cell": {"a": 6.348, "c": 5.893}, "sites": [["Al", "4a", 0, 0, 0], ["Os", "4a", 0, 0, 0.4883], ["O", "8b", 0, 0.192, 0.7488], ["O", "8b", 0, 0.1984, 0.2402]], "relaxed_in": "r²SCAN", "starting_structure": "a calculated one from the Open Quantum Materials Database"}, "ground_state": {"method": "r²SCAN", "program": "dft", "energy_above_hull_meV_per_atom": 0, "magnetic_order": "antiferromagnetic"}, "notes_on_the_results": {"notes": ["In the calculated order, spins are opposed in all of the Os–Os pairs at 3.50 Å. The real crystal's pattern can be another.", "It is an altermagnet, of d-wave type. No translation or inversion takes one spin's atoms to the other's, but a fourfold screw rotation does. So the two spins' bands are split, with a sign that changes across two surfaces through Γ. Of the orders that were searched, the best that isn't an altermagnet lies 37 meV per Os higher. That compares the best order of each sort on the structure and k-points of the search's rougher runs, and so leaves out what each gains by relaxing. An order that alternates from cell to cell is no altermagnet. For each of the 3 distinct ways to double the cell, the one that is most like this order was also run, with no atom moved from this order's own relaxed structure. The lowest of those, which alternates across the (101) planes, lies 36 meV per Os higher. The energy that is given for the best other order counts the lowest of the doubled cells too.", "The splittings leave out spin–orbit coupling, and are between each band and the same band of the other spin at its k-point. A mean splitting is over a mesh of 1,009 k-points that is skewed to keep off the planes where symmetry allows no splitting. The largest splitting found in the top 1 eV of the filled states is 0.80 eV, between −0.87 and −0.07 eV from the valence top, at the zone-boundary point k = (0.5, 0, 0.5). Bands are paired in order of energy, which understates a splitting where they cross. Here k is in the reciprocal axes of the conventional cell. Spin–orbit coupling can quench or turn the moments of Os, so the real order is unsure.", "The remaining notes are on the crystal's structure and ground state.", "Without a U, the gap in r²SCAN of a compound with moments on an open d shell can be several times too narrow."]}, "run_times": {"this_property": ["r²SCAN single point with band energies (12 atoms, 7×7×7 k-mesh, bands at 504 k-points, spin-polarised): 13 s on 16 vCPUs (AMD EPYC).", "r²SCAN single point (12 atoms, 6×6×6 k-mesh, spin-polarised): 34 s on 4 vCPUs (Intel Xeon).", "r²SCAN single point, 3 runs (24 atoms, 108 k-points, spin-polarised): 7 to 25 s each on 16 vCPUs, summing to 49 s.", "Together these used 19 vCPU-minutes."]}}